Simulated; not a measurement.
{"formula": "La5Tl3", "space_group": "I4/mcm", "property": "orbital make-up of the electronic states", "method": {"name": "r²SCAN, with Löwdin's projections of the states", "program": "our DFT code", "known_error": "In our tests on 61 crystals, our DFT code and VASP agreed within 0.05 eV on a centre and 1 point on a share nine times in ten, but another choice of orbitals often changes a share by 10 to 60% of itself, and typically moves a centre by 0.1 eV, or by 0.3 for an early metal's d and 0.7 for a metal's p."}, "notes": ["Our DFT code projects the states on free atoms' orbitals, made orthogonal by Löwdin's method, and our own script averages over energy, so counts and shares are approximate.", "A shell's centre is the mean energy of the middle 80% of its filled states, over all its element's atoms, and its marks are the means around their 10% and 90% points. Its count includes its share of the bonds, so a formally empty shell has one too.", "Energies are from the Fermi level, and states are counted down to −12 eV, or −17 for La 5d, Tl 6s and Tl 6p. A shell may have gaps between its marks, so its centre is a mean and needn't be a level. Weight in a distant band can pull a mark far out, and the centre too.", "Densities of states are of both spins, and are converged to about 5%, except beside narrow peaks and in dips. Those at the Fermi level are averaged over about 0.1 eV, so beside a steep edge they take in its tail.", "The rest of the states lies in shells that aren't named, such as most elements' outer s, or in no orbital, as between the atoms. Most metals' empty p shells aren't projected on, so their neighbours' counts and shares take in part of that weight.", "The d shell of La is wide enough to take in part of the neighbours' states, so its weight in the filled states and at the Fermi level can be too high.", "The f shell of La is empty in the free atom, so its count is mixed in from other states, and its weight in the filled states and at the Fermi level depends much on the projection.", "These states are calculated without spin–orbit coupling, which would split Tl 6p.", "The remaining notes are on the crystal's structure and ground state.", "r²SCAN can give a metal moments that are too large, or that the real one lacks, and can choose the wrong order."], "caution": "The crystal's structure or ground state is in some doubt; see the notes after the results.", "structure": {"cell": {"a": 12.862, "c": 6.438}, "sites": [["La", "4b", 0, 0.5, 0.25], ["La", "16k", 0.0879, 0.2179, 0], ["Tl", "4a", 0, 0, 0.25], ["Tl", "8h", 0.1596, 0.6596, 0]], "relaxed_in": "r²SCAN", "starting_structure": "a calculated one from the Materials Project"}, "values": {"filled_shells": {"La 5d": {"electrons_per_atom": 2.0, "centre_eV": -1.27, "lower_mark_eV": -5.0, "upper_mark_eV": -0.3}, "La 4f": {"electrons_per_atom": 0.1, "centre_eV": -0.8, "lower_mark_eV": -3.6, "upper_mark_eV": -0.2}, "Tl 6s": {"electrons_per_atom": 1.3, "centre_eV": -6.47, "lower_mark_eV": -7.2, "upper_mark_eV": -5.1}, "Tl 6p": {"electrons_per_atom": 2.2, "centre_eV": -1.16, "lower_mark_eV": -2.5, "upper_mark_eV": -0.3}}, "states_at_the_fermi_level_per_eV_per_atom": 0.72, "mean_states_per_eV_per_atom_in_ranges_from_the_fermi_level": {"−1.5 to 0 eV": 1.08, "−0.3 to 0 eV": 0.76, "0 to 0.3 eV": 0.85, "0 to 1.5 eV": 1.38}, "shares_at_the_fermi_level_percent": {"La 5d": 65, "Tl 6p": 22, "La 4f": 7, "Tl 6s": 1, "the rest": 6}, "states_at_the_fermi_level_per_eV_per_atom_of_its_element": {"La 5d": 0.75, "La 4f": 0.076, "Tl 6s": 0.016, "Tl 6p": 0.43}}, "ground_state": {"method": "r²SCAN", "program": "our DFT code", "energy_above_hull_meV_per_atom": 0, "magnetic_order": "ferromagnetic"}, "notes_on_the_results": {"notes": ["Within 1.5 eV of the Fermi level the density of states, per eV and atom and averaged over about 0.1 eV, is highest (3.15) at the upper end of that range. Within 1.5 eV of the Fermi level it is lowest (0.60) at the lower end of that range.", "The remaining notes are on the crystal's structure and ground state.", "Spin–orbit coupling takes the ground state's density of states at the Fermi level from 0.72 to 0.94 per eV per atom. So large a change may come from a sharp peak, and is then unreliable.", "Spin–orbit coupling takes the ground state's largest spin moment from 0.24 to 0.12 μB."]}, "run_times": {"this_property": ["Our DFT code, r²SCAN single point with density of states, 2 runs (16 atoms, 6×6×6 k-mesh, 12×12×12 k-mesh for the density of states, spin-polarised): 3.6 to 4.0 min each on 16 vCPUs (AMD EPYC)."]}}